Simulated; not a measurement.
{"formula": "BaLaCuCoO5", "space_group": "P4mm", "property": "orbital make-up of the electronic states", "method": {"name": "r²SCAN+U (U = 3 eV on Cu and 2.3 eV on Co), with Löwdin's projections of the states", "program": "our DFT code", "known_error": "In our tests on eleven compounds of Cr to Ni, VASP's U, which acts on other orbitals than our DFT code's, gave the d states 1 to 9 points more of the valence edge, in one made the lowest empty state another band's, and moved the d states' centre up by up to 0.4 eV and the anion's p down by up to 0.6 in the five where those were compared, while another choice of orbitals often changes a share by 10 to 60% of itself."}, "notes": ["Our DFT code projects the states on free atoms' orbitals, made orthogonal by Löwdin's method, and our own script averages over energy, so counts and shares are approximate.", "A shell's centre is the mean energy of the middle 80% of its filled states, over all its element's atoms, and its marks are the means around their 10% and 90% points. Its count includes its share of the bonds, so a formally empty shell has one too.", "What a shell has below the lowest energy that is counted, as in the 2s bands of N, O and F, is left out, so its count can be short.", "Energies are from the valence-band top, and states are counted down to −12 eV, or −17 for Ba 5p. A shell may have gaps between its marks, so its centre is a mean and needn't be a level. Weight in a distant band can pull a mark far out, and the centre too.", "The U lowers the filled states of the shell that it acts on and raises the empty ones, so these figures depend on its size.", "The shares of the highest filled and the lowest empty state are means over any states that are degenerate with them. Those within 0.3 eV can differ, since a flatter band nearby can outweigh that state.", "The rest of the states lies in shells that aren't named, such as most elements' outer s, or in no orbital, as between the atoms. Most metals' empty p shells aren't projected on, so their neighbours' counts and shares take in part of that weight.", "The empty d shell of Ba is projected on for the shares, and not for the counts.", "The d shells of Ba and La are wide enough to take in part of the neighbours' states, so their weight in the filled states can be too high.", "The f shell of La is empty in the free atom, so its count is mixed in from other states, and its weight in the filled states depends much on the projection.", "These states are calculated without spin–orbit coupling, which would split Ba 5p.", "The remaining notes are on the crystal's structure and ground state.", "In our tests on ten oxides and oxychlorides of divalent Cu, the gap in r²SCAN with a U missed measured ones by 0.4 eV on average, and was from 1.0 too narrow to 0.4 too wide.", "r²SCAN+U can choose the wrong magnetic order, or give one to a crystal that really has none.", "Where Cu is beyond divalent, the gap and the moments can be false: r²SCAN with a U gave both to LaCuO₃, whose films are paramagnetic metals (Wang et al., arXiv:2504.07369, 2025)."], "caution": "The crystal's structure or ground state is in some doubt; see the notes after the results.", "values": {"filled_shells": {"Ba 5p": {"electrons_per_atom": 5.9, "centre_eV": -11.15, "lower_mark_eV": -11.5, "upper_mark_eV": -10.2}, "La 5d": {"electrons_per_atom": 1.2, "centre_eV": -2.8, "lower_mark_eV": -5.1, "upper_mark_eV": -1.2}, "La 4f": {"electrons_per_atom": 0.2, "centre_eV": -1.57, "lower_mark_eV": -4.1, "upper_mark_eV": -0.5}, "Cu 3d": {"electrons_per_atom": 9.2, "centre_eV": -3.64, "lower_mark_eV": -5.2, "upper_mark_eV": -1.3}, "Co 3d": {"electrons_per_atom": 6.9, "centre_eV": -4.41, "lower_mark_eV": -6.4, "upper_mark_eV": -1.0}, "O 2p": {"electrons_per_atom": 5.1, "centre_eV": -2.3, "lower_mark_eV": -5.0, "upper_mark_eV": -0.7}}, "shares_within_0.3_eV_of_the_valence_band_top_percent": {"O 2p": 74, "Cu 3d": 19, "Co 3d": 2, "La 4f": 1, "La 5d": 1, "the rest": 4}, "shares_within_0.3_eV_of_the_conduction_band_bottom_percent": {"Cu 3d": 61, "O 2p": 19, "Co 3d": 4, "La 4f": 1, "La 5d": 1, "the rest": 14}, "shares_of_the_highest_filled_state_percent": {"O 2p": 76, "Cu 3d": 19, "La 4f": 1, "La 5d": 1, "the rest": 3}, "shares_of_the_lowest_empty_state_percent": {"Cu 3d": 65, "O 2p": 15, "Co 3d": 3, "La 4f": 2, "La 5d": 1, "the rest": 16}}, "structure": {"cell": {"a": 3.948, "c": 7.764}, "sites": [["Ba", "1a", 0, 0, 0], ["La", "1a", 0, 0, 0.4819], ["Cu", "1b", 0.5, 0.5, 0.2537], ["Co", "1b", 0.5, 0.5, 0.7391], ["O", "1b", 0.5, 0.5, 0.9668], ["O", "2c", 0.5, 0, 0.276], ["O", "2c", 0.5, 0, 0.677]], "relaxed_in": "r²SCAN+U (U = 3 eV on Cu and 2.3 eV on Co)", "starting_structure": "a calculated one from the Open Quantum Materials Database"}, "ground_state": {"method": "r²SCAN+U", "program": "our DFT code", "energy_above_hull_meV_per_atom": 0, "magnetic_order": "antiferromagnetic"}, "notes_on_the_results": {"notes": ["The highest energy at which Ba 5p holds most of the states is −10.84 eV, and the next band begins 4.15 eV above that.", "The remaining notes are on the crystal's structure and ground state.", "The electrons with a U may settle in several states, and this is the lowest that a search found in this cell."]}, "run_times": {"this_property": ["Our DFT code, r²SCAN+U single point with density of states, 2 runs (18 atoms, 5×5×5 k-mesh, 11×11×11 k-mesh for the density of states, spin-polarised): 93 to 94 s each on 16 vCPUs (AMD EPYC).", "Of these, the runs added for the analysis of the shells (methods run: r²SCAN+U) used 25 vCPU-minutes.", "Of these, the runs added for the analysis of the band edges (methods run: r²SCAN+U) used 25 vCPU-minutes.", "A calculation may also rest on runs that weren't added for it."]}}